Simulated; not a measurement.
{"formula": "FeTa2S6", "space_group": "C2/m", "property": "magnetic ground state among collinear orders", "method": {"name": "r²SCAN+rVV10", "program": "dft", "known_error": "On metals of V to Ni other than oxides and halides in our tests, it told rightly whether a magnet has a net moment or is an antiferromagnet in 82 of 96, made strong magnets' net moments 14% too large on average, and gave moments to 13 of 22 that have no magnetic order. Its competing phases and elements may have used any of our builds. Put on one zero, their energies agreed within 0.13 meV per atom in nine of ten, but about one magnetic run in fifty ended in another state."}, "notes": ["The moments are spins alone, and a site's is that within a sphere whose radius is about 0.4 of its atom's shortest bond.", "The values with spin–orbit coupling rest on a further run, with no atom moved and the spins started along c. All the others leave it out.", "Plain r²SCAN's moments in the antiferromagnetic metals that we tested were about right where the measured ones are large, but 1 to 2 μB too high where those are about 2 μB or less. Plain r²SCAN also gives moments, small or large, to many metals that have no magnetic order.", "Without a U, r²SCAN+rVV10 can turn an insulating sulfide or selenide with moments into a metal, as r²SCAN did GaV₄S₈ in our tests, though most such metals had no gap in HSE06 either."], "caution": "Some of these results are doubtful; see the notes after them.", "values": {"magnetic_order": "antiferromagnetic", "kind_of_order_is_decided_in_this_method": false, "net_moment_μB_per_formula_unit": 0.0, "site_moments_μB": {"Fe": [2.39, -2.39]}, "with_spin_orbit": {"sizes_of_spin_moments_μB": {"Fe": 2.37}}, "without_it_on_the_same_k_points": {"sizes_of_spin_moments_μB": {"Fe": 2.37}}, "list_of_orders": [{"order": "parallel spins", "energy_meV_per_magnetic_atom": 0}, {"order": "the ground state's order (spins opposed in none of the Fe–Fe pairs at 3.29 Å, all at 6.26 Å and none at 8.97 Å)", "energy_meV_per_magnetic_atom": 0.1}, {"order": "spins opposed in none of the Fe–Fe pairs at 3.29 Å, all at 6.26 Å and all at 8.97 Å", "energy_meV_per_magnetic_atom": 3.5}, {"order": "spins opposed in none of the Fe–Fe pairs at 3.29 Å, none at 6.26 Å and all at 8.97 Å", "energy_meV_per_magnetic_atom": 5.0}, {"order": "spins opposed in all of the Fe–Fe pairs at 3.29 Å, half at 6.26 Å and half at 8.97 Å", "energy_meV_per_magnetic_atom": 43}]}, "structure": {"cell": {"a": 12.09, "b": 3.286, "c": 9.897, "beta": 118.33}, "sites": [["Fe", "2a", 0, 0, 0], ["Ta", "4i", 0.3232, 0, 0.7127], ["S", "4i", 0.0055, 0, 0.2309], ["S", "4i", 0.2106, 0, 0.122], ["S", "4i", 0.3361, 0, 0.4581]], "relaxed_in": "r²SCAN+rVV10", "starting_structure": "a calculated one from the Alexandria database"}, "ground_state": {"method": "r²SCAN+rVV10", "program": "dft", "energy_above_hull_meV_per_atom": 53}, "notes_on_the_results": {"notes": ["By their coarse meshes of k-points, the list's energies can be several meV off.", "The magnetic order is undecided, since the lowest states are too close to rank with confidence. One of them has a net moment of 2.4 μB per formula unit, and the values are for another. Spins are parallel out to 3.29 Å, and opposed in all of the Fe–Fe pairs at 6.26 Å and in none at 6.57 Å.", "This is the lowest state found from 16 collinear starts. The list's distances and energies, per Fe, are from rougher runs with fewer k-points, on the structure relaxed from parallel spins. With the two compared states relaxed and with the full k-points, this state lies 0.9 meV per Fe below parallel spins. The list leaves out further states, from +37 up."]}}